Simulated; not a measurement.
{"formula": "Ni4GeSi3", "space_group": "Pm", "property": "orbital make-up of the electronic states", "method": {"name": "r²SCAN, with Löwdin's projections of the states", "program": "our DFT code", "known_error": "In our tests on 61 crystals, our DFT code and VASP agreed within 0.05 eV on a centre and 1 point on a share nine times in ten, but another choice of orbitals often changes a share by 10 to 60% of itself, and typically moves a centre by 0.1 eV, or by 0.3 for an early metal's d and 0.7 for a metal's p."}, "notes": ["Our DFT code projects the states on free atoms' orbitals, made orthogonal by Löwdin's method, and our own script averages over energy, so counts and shares are approximate.", "A shell's centre is the mean energy of the middle 80% of its filled states, over all its element's atoms, and its marks are the means around their 10% and 90% points. Its count includes its share of the bonds, so a formally empty shell has one too.", "Energies are from the Fermi level, and states are counted down to −12 eV, or −17 for Ge 4s, Ge 4p and Si 3p. A shell may have gaps between its marks, so its centre is a mean and needn't be a level. Weight in a distant band can pull a mark far out, and the centre too.", "Densities of states are of both spins, and are converged to about 5%, except beside narrow peaks and in dips. Those at the Fermi level are averaged over about 0.1 eV, so beside a steep edge they take in its tail.", "The rest of the states lies in shells that aren't named, such as most elements' outer s, or in no orbital, as between the atoms. Most metals' empty p shells aren't projected on, so their neighbours' counts and shares take in part of that weight."], "values": {"filled_shells": {"Ni 3d": {"electrons_per_atom": 8.9, "centre_eV": -2.95, "lower_mark_eV": -4.7, "upper_mark_eV": -1.6}, "Ge 4s": {"electrons_per_atom": 1.5, "centre_eV": -9.44, "lower_mark_eV": -12.4, "upper_mark_eV": -3.9}, "Ge 4p": {"electrons_per_atom": 2.9, "centre_eV": -4.58, "lower_mark_eV": -9.2, "upper_mark_eV": -1.4}, "Si 3p": {"electrons_per_atom": 2.9, "centre_eV": -4.64, "lower_mark_eV": -9.2, "upper_mark_eV": -1.5}}, "states_at_the_fermi_level_per_eV_per_atom": 0.26, "mean_states_per_eV_per_atom_in_ranges_from_the_fermi_level": {"−1.5 to 0 eV": 0.35, "−0.3 to 0 eV": 0.25, "0 to 0.3 eV": 0.28, "0 to 1.5 eV": 0.33}, "shares_at_the_fermi_level_percent": {"Ni 3d": 51, "Si 3p": 26, "Ge 4p": 9, "Ge 4s": 3, "the rest": 12}, "states_at_the_fermi_level_per_eV_per_atom_of_its_element": {"Ni 3d": 0.27, "Ge 4s": 0.053, "Ge 4p": 0.19, "Si 3p": 0.18}}, "structure": {"cell": {"a": 5.172, "b": 3.357, "c": 5.644, "beta": 90.07}, "sites": [["Ni", "1a", 0, 0, 0], ["Ni", "1a", 0.4943, 0, 0.8825], ["Ni", "1b", 0.0183, 0.5, 0.3692], ["Ni", "1b", 0.5029, 0.5, 0.4931], ["Ge", "1a", 0.8227, 0, 0.6017], ["Si", "1a", 0.3247, 0, 0.2672], ["Si", "1b", 0.1895, 0.5, 0.7735], ["Si", "1b", 0.6863, 0.5, 0.1059]], "relaxed_in": "r²SCAN", "starting_structure": "a calculated one from the Open Quantum Materials Database"}, "ground_state": {"method": "r²SCAN", "program": "our DFT code", "energy_above_hull_meV_per_atom": 23, "magnetic_order": "none"}, "notes_on_the_results": {"notes": ["Within 1.5 eV of the Fermi level the density of states, per eV and atom and averaged over about 0.1 eV, is highest (0.78) at the lower end of that range. Within 1.5 eV of the Fermi level it is lowest (0.25) at −0.20 eV."]}, "run_times": {"this_property": ["Our DFT code, r²SCAN single point with density of states (8 atoms, 539 k-points, 3,120-point k-mesh for the density of states): 46 s on 16 vCPUs (AMD EPYC)."]}}